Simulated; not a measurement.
{"fragment": "H2O", "formula": "H2O", "face": "C54-TiSi₂(111)", "about": "Part of a network of reactions for the thermal atomic layer deposition of TiSi2 on itself. The slab was cut from the crystal at rev-vdW-DF2's lattice (a = 4.805, b = 8.267, c = 8.541 Å), and is 6.9 Å thick, with its lowest 42% of atoms held and Si outermost. In rev-vdW-DF2 it had the lowest surface energy of 26 endings of 9 low-index faces that aren't polar, each in its smallest cell, at chemical potentials midway between those of the film's equilibria with its two neighbouring solids. In rev-vdW-DF2's tests of this slab with Cl, CO and an adatom, a finer k-mesh than the energies' moved an energy of adsorption by up to 0.01 eV (1.1%), a wider cell (where the site was the same) by 0.006 eV (0.5%), and more held layers by 0.04 eV (3.5%), where the percentages are of those energies' mean size. The film is taken to be this form of the crystal, though it may grow in another, or be amorphous.", "method": "Plane-wave PAW DFT. rev-vdW-DF2 made the structures and vibrations, from starts that learned potentials proposed, and r²SCAN+rVV10, optB88-vdW and RPBE are single points on those structures. optB88-vdW is close kin to rev-vdW-DF2, so their agreement shows little, and RPBE has no dispersion, so it binds large fragments too weakly. A star marks what is adsorbed. Each fragment is alone in its cell on a clean face, where a film that grows is crowded and rough. Energies are electronic, with no zero-point energy unless they say so. The slab is Ti24Si48, with its lowest 30 atoms held, in a cell of 1.36 nm² by 22.5 Å, with a dipole correction. Its k-mesh is 2×2 shifted for structures and 3×3 for energies, which are extrapolated from a Gaussian smearing of 0.2 eV. Each energy had a search for lower electronic states. rev-vdW-DF2's also tested for a magnet, and the other methods have spin only where it found one. Free molecules and solids were relaxed in rev-vdW-DF2 too, in cells and meshes of their own, and each method has one cutoff for them and the slab. Atoms count as bonded within 1.22 times the sum of their covalent radii plus 0.1 Å, and hollows of different stacking aren't told apart. Wavenumbers are with the slab held still, so by the reduced mass the stretch of a bond to one of its atoms is too low, by up to about half where that atom is much the lighter.", "search": "The learned potential PET-MAD relaxed 32 starts, which were made by docking it at random sites. It then tried 16 changes to the lowest. Another learned potential relaxed 96 more starts. DFT relaxed 5 of the proposed structures.", "known_errors": ["Against 9 binding energies of H, O and small molecules on Ru, Rh and Ir, derived from measurements, the mean absolute error was 0.33 eV (29% of the mean size) in rev-vdW-DF2, 0.49 (43%) in r²SCAN+rVV10, 0.33 (29%) in optB88-vdW and 0.29 (25%) in RPBE. In rev-vdW-DF2, all of them were too strong. RPBE's error is mostly that of NH₃ and two alkanes, which it binds too weakly or not at all. In rev-vdW-DF2, 7 differences between them of over 0.2 eV (0.61 on average) were 25% off, and 100% had the right sign. So rev-vdW-DF2 missed our pass mark (0.2 eV and 25%, with differences under 50% off and 85% right in sign). Trends between faces are barely tested. No measured case had a halogen, a precursor or a large ligand, or was on Mo or a compound.", "A random 75 early fragments were searched again, about three times as hard and from another seed. In rev-vdW-DF2 that found a state over 0.1 eV lower (3% of a mean formation energy) in 6 of them, by at most 0.8 eV. The larger ones among them had had about 50 to 65 starts on PET-MAD, where later ones have 112."], "adsorption_energy_eV": {"reaction": "H2O(g) → H2O*", "rev-vdW-DF2": -0.33, "r²SCAN+rVV10": -0.42, "optB88-vdW": -0.33, "RPBE": 0.05, "range": "0.47 eV, 166% of their mean size (0.09 eV without RPBE)", "signs": "differ, but only by RPBE's"}, "desorption": {"about": "Whole, by detailed balance with an ideal gas, assuming that every collision sticks with no barrier, on 15 sites a nm². It may react sooner. The adsorbate's atoms vibrate harmonically on a rigid slab, with imaginary modes and those under 50 cm⁻¹ raised to that, which understates the entropy of what is loosely bound.", "°C": [200, 300, 400], "rev-vdW-DF2_zero_point_change_on_adsorbing_eV": 0.07, "free_energy_of_adsorption_at_10_Pa_eV": {"rev-vdW-DF2": [0.76, 0.98, 1.19], "r²SCAN+rVV10": [0.67, 0.88, 1.09], "optB88-vdW": [0.76, 0.97, 1.18]}, "log10_rate_constant_per_s": {"rev-vdW-DF2": [12.4, 12.8, 13.1], "r²SCAN+rVV10": [11.4, 12.0, 12.4], "optB88-vdW": [12.4, 12.8, 13.0], "range": [1.0, 0.8, 0.7]}, "unbound_at_this_structure_or_too_weakly_bound_for_a_rate_in": ["RPBE"]}, "in_rev-vdW-DF2": {"bonded": "O to 1 Ti", "bonds_to_the_slab_Å": {"O1–Ti(s)": [2.4]}, "own_bonds_Å": {"O1–H2": 0.98, "O1–H3": 0.98}, "bader_charge_e": -0.02, "bader_charges_e": {"O1": -1.15, "H2": 0.56, "H3": 0.56}, "work_function_eV": {"clean": 4.68, "with_it": 4.34}, "d_band_centre_of_the_bonded_atoms_when_clean_eV": 1.13, "largest_move_of_a_slab_atom_Å": 0.17, "wavenumbers_cm-1": "92 123 178 189 418 494 1547 3550 3652", "poses_and_their_eV_above_it_on_the_structures_mesh": [["O to 1 Ti", 0.0], ["no bond to the slab", 0.08]], "structure_Å": "O1 0.00 0.00 1.53; H2 -0.04 -0.93 1.82; H3 0.90 0.31 1.76; Ti(s) -0.34 0.15 -0.85"}, "run_times": ["a search for a fragment's poses with the learned potential PET-MAD (75 atoms): 189 s on 16 vCPUs (AMD EPYC).", "relaxations with a learned potential, and not DFT (75 atoms): 14 s on one shared H100.", "rev-vdW-DF2 relaxation of a slab, 6 runs (72 to 75 atoms): 25 to 165 s each on 16 vCPUs (AMD EPYC).", "rev-vdW-DF2 single point on a slab, with a search for lower electronic states, 4 runs (72 to 75 atoms): 15 to 258 s each on 16 vCPUs (AMD EPYC, Intel Xeon).", "r²SCAN+rVV10 single point on a slab, with a search for lower electronic states, 2 runs (72 to 75 atoms): 68 to 342 s each on 16 vCPUs (AMD EPYC, Intel Xeon).", "optB88-vdW single point on a slab, with a search for lower electronic states, 2 runs (72 to 75 atoms): 23 to 43 s each on 16 vCPUs (AMD EPYC).", "RPBE single point on a slab, with a search for lower electronic states, 2 runs (72 to 75 atoms): 31 to 65 s each on 16 vCPUs (AMD EPYC, Intel Xeon).", "rev-vdW-DF2 force constants of an adsorbate by finite differences in the DFT code (75 atoms): 170 s on 16 vCPUs (AMD EPYC)."]}